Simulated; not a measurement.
{"material": "amorphous SiO₂/largely crystalline HfO₂ with an oxide layer of 75% Th and 25% Al", "family": "dipole layers between amorphous silica and largely crystalline hafnia", "design": {"dopant": "Th", "codopant": "Al", "share": 25}, "added_cations_1e14_per_cm2": {"Al": 1.81, "Th": 5.44}, "method": "Learned potentials made this structure. NEP89 quenched the two films, and PET-MAD relaxed them, and then, with every mass set to 25 u, melted the middle of the stack at 5000 K, held it at 3200 K for 4.5 ps, cooled it to 1400 K in 9 ps and then to 100 K, and relaxed it. r²SCAN at 500 eV (PAW, Γ point, dipole correction) then relaxed it for up to 12 steps, towards 0.12 eV/Å. Atoms tagged 0 stayed where the potentials put them, and those tagged 2 moved as one body. The undoped stacks' and crystalline oxides' values were calculated beforehand in the DFT code, with the same PAW files. A threshold shift is the vacuum step of a blank, which is the same stack with a layer of HfO₂, less this stack's.", "check_against_measurements": "This method missed its check: for six elements, differences between mean shifts were 0.32 V off, where 0.25 was allowed and predicting no change gives 0.44. That supports a large change's direction, and not its size. The other quantities are unchecked. Measured with Al alone, in other stacks: +40 mV for each 10¹⁴/cm² (Suarez-Segovia et al., IEEE Electron Device Letters), and +0.12 V for 0.56 nm of its oxide (Zheng et al., IEEE Transactions on Electron Devices, 2022). No measured shift was compared for Th.", "limits": "There is no silicon channel, gate metal or fixed charge, and the layer was put at the interface by hand. The potentials have no explicit long-range electrostatics. PET-MAD's energies favour large dipoles more than r²SCAN's do, so it probably exaggerates differences between layers. The slab's free faces can set its gap. The melt's height is fixed by an assumed volume for each oxide, which the added thickness mostly repeats.", "note": "This is one small glass. Its step scatters from glass to glass by 0.6 to 1.2 V, depending on the layer, so only the mean of many is a prediction. A state's shares are as the DFT code divides it among the atoms, and another division would give other shares.", "zero_of_the_shifts": "The blank only adds HfO₂ to HfO₂, which should shift nothing, yet its vacuum step lies 0.26 ± 0.05 V from that of the stack with no layer, for an unknown cause. So the zero of these shifts is unsure by about that much, and those from the blank were mostly more negative than the measured ones. This layer's mean shift is negative from the blank and positive from the stack with no layer, so the calculation doesn't show which way it moves a threshold.", "threshold_shift_of_all_cells_V": {"mean": -0.252, "standard_error": 0.064, "cells": 127, "mean_from_the_stack_with_no_layer": 0.019}, "r2SCAN": {"vacuum_step_hafnia_less_silica_eV": -1.062, "slab_gap_eV": 3.9, "highest_filled_state_shares": {"O": 0.94, "Si": 0.0, "Hf": 0.04, "Th": 0.01, "Al": 0.0}, "lowest_empty_state_shares": {"O": 0.43, "Si": 0.02, "Hf": 0.02, "Th": 0.53, "Al": 0.01}, "threshold_shift_V": -0.618, "largest_force_left_eV_per_angstrom": 0.536, "dopants": {"Al": {"effective_coordination_number": 3.94, "oxygen_bond_angstrom": 1.755, "share_of_its_oxygens_on_Si": 0.57, "share_of_its_oxygens_on_Hf": 0.14}, "Th": {"effective_coordination_number": 5.66, "oxygen_bond_angstrom": 2.358, "share_of_its_oxygens_on_Si": 0.3, "share_of_its_oxygens_on_Hf": 0.73}}, "Si_O_Si_bridges": 40, "oxygens_on_one_Si": 16, "O_O_bonds": 0}, "structure_from_the_learned_potentials": {"cell_angstrom": [10.5, 10.5, 29.0], "elements": "O O Si O O Si O Si Si O O O Si O O O O O O O O O O Si O O O O O Si Si O Si Si O O O O Si O O O O Si Si O Si Si Si O O Si Si O Si O O O Si O O O Si O Si O O Si O O O Si O O Hf O O O Hf O Hf O O O O O O Hf O O Hf O O O O O Hf O Hf O Hf O Hf O Hf Hf O Hf Hf Hf O Hf O O Hf O O Hf O Hf O Hf O O O O O O O O Hf Hf O Hf O O O O Hf O Hf O O O O O Th Th Th Th O Th O O O Th O Al O O O O O O O O Al", "tags": "10111001000001111011110001100110010111100010001010000010110100100001101012122121121112211211112112221122221222212121212211221221111211122221121211111111111111111111111", "positions_angstrom": [[6.734, 7.475, 11.154], [4.267, 9.809, 8.661], [2.641, 1.17, 11.656], [2.149, 7.163, 15.908], [1.76, 2.398, 12.135], [1.011, 0.326, 6.614], [6.202, 9.382, 6.74], [5.699, 1.013, 11.848], [4.406, 6.244, 7.082], [1.91, 1.123, 5.512], [3.037, 5.492, 7.473], [6.726, 3.792, 5.053], [10.164, 8.204, 6.501], [1.045, 6.617, 9.927], [8.538, 0.255, 13.24], [9.137, 7.884, 12.933], [8.332, 3.132, 11.638], [7.624, 4.59, 7.471], [2.692, 8.576, 10.206], [5.706, 9.889, 11.947], [4.202, 1.602, 11.636], [2.304, 0.606, 10.195], [8.337, 10.475, 7.731], [10.288, 6.881, 9.042], [7.386, 8.302, 8.779], [1.904, 4.027, 9.238], [8.493, 9.444, 10.944], [5.408, 3.419, 7.334], [9.9, 5.67, 8.036], [1.405, 9.495, 13.252], [5.818, 8.321, 12.233], [10.489, 1.35, 7.319], [3.357, 1.663, 6.039], [2.847, 7.566, 11.471], [8.288, 2.269, 6.399], [2.854, 5.939, 11.501], [1.58, 6.219, 18.57], [6.892, 6.507, 15.746], [7.922, 8.119, 10.25], [9.252, 4.658, 5.549], [2.946, 2.609, 7.32], [0.332, 9.541, 5.888], [4.333, 7.71, 12.209], [2.288, 4.052, 7.648], [7.985, 3.82, 6.081], [8.599, 2.178, 9.035], [7.628, 2.624, 10.266], [4.647, 9.438, 7.12], [2.734, 9.91, 9.21], [0.233, 6.815, 5.866], [1.908, 10.267, 7.838], [6.268, 4.406, 8.324], [8.918, 1.454, 7.637], [4.84, 5.424, 5.717], [1.951, 5.962, 17.002], [10.433, 8.205, 8.115], [4.689, 7.948, 15.244], [6.642, 3.865, 9.786], [7.622, 9.087, 7.394], [9.038, 6.921, 10.167], [4.16, 0.255, 6.267], [5.475, 5.844, 8.291], [9.176, 9.474, 12.455], [4.175, 7.852, 6.873], [10.364, 5.351, 6.504], [8.543, 8.26, 6.341], [1.026, 4.237, 6.647], [6.364, 7.913, 15.223], [6.958, 9.266, 15.833], [4.233, 2.712, 5.123], [6.649, 1.374, 10.595], [5.255, 3.833, 5.738], [7.697, 4.512, 13.891], [6.935, 0.681, 23.887], [1.549, 2.304, 19.682], [6.938, 4.181, 23.897], [1.684, 0.679, 23.888], [8.881, 6.556, 18.988], [2.979, 9.422, 23.518], [9.98, 3.29, 14.038], [7.211, 5.828, 19.816], [9.705, 2.429, 22.128], [6.474, 2.398, 18.144], [1.53, 2.044, 15.326], [1.973, 9.367, 17.717], [9.376, 7.681, 23.94], [6.983, 5.928, 21.935], [7.351, 2.536, 19.929], [5.809, 4.203, 20.365], [6.98, 9.431, 21.93], [10.069, 5.055, 18.655], [4.686, 7.898, 18.059], [5.648, 0.797, 20.194], [5.856, 7.377, 20.314], [6.984, 2.438, 21.933], [9.625, 1.198, 15.919], [10.42, 3.073, 16.11], [1.732, 5.925, 21.935], [2.982, 2.425, 23.521], [6.936, 7.682, 23.889], [1.946, 9.346, 19.809], [8.513, 1.074, 19.37], [8.231, 9.428, 23.514], [4.452, 9.424, 22.128], [0.318, 0.679, 22.414], [8.232, 2.427, 23.518], [0.438, 0.513, 20.284], [8.232, 5.928, 23.52], [2.98, 5.923, 23.523], [0.317, 7.678, 22.414], [4.125, 7.675, 23.945], [9.337, 9.669, 19.576], [4.13, 4.174, 23.947], [4.406, 2.568, 16.709], [5.566, 7.676, 22.417], [6.052, 5.488, 18.228], [4.454, 5.926, 22.135], [8.103, 2.204, 13.648], [1.683, 7.675, 23.89], [0.32, 4.178, 22.418], [3.264, 3.313, 19.262], [0.98, 0.235, 16.416], [9.376, 0.676, 23.939], [9.703, 9.429, 22.122], [3.152, 0.198, 15.775], [4.124, 0.67, 23.941], [1.734, 2.435, 21.934], [8.449, 4.172, 19.808], [0.825, 2.104, 17.799], [2.943, 0.702, 19.504], [5.545, 9.222, 19.433], [5.571, 4.178, 22.422], [0.245, 8.287, 20.149], [4.493, 1.805, 18.613], [9.878, 9.909, 17.721], [4.456, 2.428, 22.134], [1.73, 9.426, 21.931], [9.38, 4.176, 23.941], [5.566, 0.676, 22.415], [7.313, 2.258, 15.478], [3.713, 9.026, 16.715], [1.687, 4.178, 23.896], [6.136, 1.755, 13.205], [9.704, 5.928, 22.131], [0.342, 4.788, 11.88], [2.222, 4.298, 14.066], [8.743, 5.67, 12.545], [3.5, 6.065, 14.311], [6.574, 4.35, 16.297], [7.734, 0.472, 17.022], [0.236, 9.856, 12.201], [3.659, 2.259, 14.777], [3.351, 8.062, 20.126], [0.893, 9.603, 14.757], [8.942, 3.999, 17.201], [3.936, 5.942, 19.297], [3.469, 5.368, 16.985], [0.939, 3.592, 13.074], [4.997, 10.387, 17.76], [6.545, 7.87, 13.582], [7.428, 9.252, 18.883], [2.612, 0.045, 12.862], [0.514, 4.022, 20.138], [1.949, 7.986, 12.81], [0.714, 4.939, 16.674], [4.856, 4.4, 14.67], [1.58, 5.095, 10.564]]}, "structure_after_r2SCAN": {"cell_angstrom": [10.5, 10.5, 29.0], "elements": "O O Si O O Si O Si Si O O O Si O O O O O O O O O O Si O O O O O Si Si O Si Si O O O O Si O O O O Si Si O Si Si Si O O Si Si O Si O O O Si O O O Si O Si O O Si O O O Si O O Hf O O O Hf O Hf O O O O O O Hf O O Hf O O O O O Hf O Hf O Hf O Hf O Hf Hf O Hf Hf Hf O Hf O O Hf O O Hf O Hf O Hf O O O O O O O O Hf Hf O Hf O O O O Hf O Hf O O O O O Th Th Th Th O Th O O O Th O Al O O O O O O O O Al", "tags": "10111001000001111011110001100110010111100010001010000010110100100001101012122121121112211211112112221122221222212121212211221221111211122221121211111111111111111111111", "positions_angstrom": [[6.668, 7.478, 11.097], [4.267, 9.809, 8.661], [2.63, 1.113, 11.64], [2.078, 6.65, 15.452], [1.547, 2.167, 12.06], [1.011, 0.326, 6.614], [6.202, 9.382, 6.74], [5.635, 1.072, 11.725], [4.406, 6.244, 7.082], [1.91, 1.123, 5.512], [3.037, 5.492, 7.473], [6.726, 3.792, 5.053], [10.164, 8.204, 6.501], [1.055, 6.595, 9.914], [8.687, 0.195, 13.274], [9.171, 7.866, 12.998], [8.41, 3.015, 11.6], [7.624, 4.59, 7.471], [2.655, 8.565, 10.129], [5.489, 9.971, 11.499], [4.138, 1.745, 11.809], [2.448, 0.659, 10.126], [8.337, 10.475, 7.731], [10.288, 6.881, 9.042], [7.386, 8.302, 8.779], [1.898, 3.998, 9.225], [8.468, 9.393, 10.977], [5.408, 3.419, 7.334], [9.9, 5.67, 8.036], [1.494, 9.35, 13.134], [5.763, 8.484, 12.025], [10.489, 1.35, 7.319], [3.357, 1.663, 6.039], [2.879, 7.518, 11.344], [8.288, 2.269, 6.399], [3.011, 5.898, 11.313], [1.904, 6.294, 18.331], [7.437, 6.51, 14.98], [7.914, 8.068, 10.252], [9.252, 4.658, 5.549], [2.946, 2.609, 7.32], [0.332, 9.541, 5.888], [4.335, 7.758, 12.143], [2.288, 4.052, 7.648], [7.985, 3.82, 6.081], [8.599, 2.178, 9.035], [7.633, 2.665, 10.238], [4.647, 9.438, 7.12], [2.746, 9.911, 9.186], [0.233, 6.815, 5.866], [1.908, 10.267, 7.838], [6.268, 4.406, 8.324], [8.918, 1.454, 7.637], [4.84, 5.424, 5.717], [2.276, 5.823, 16.819], [10.433, 8.205, 8.115], [4.965, 7.68, 15.155], [6.7, 3.954, 9.795], [7.622, 9.087, 7.394], [9.059, 6.914, 10.174], [4.16, 0.255, 6.267], [5.475, 5.844, 8.291], [9.222, 9.417, 12.446], [4.175, 7.852, 6.873], [10.364, 5.351, 6.504], [8.543, 8.26, 6.341], [1.026, 4.237, 6.647], [6.604, 7.892, 14.906], [6.889, 9.167, 15.861], [4.233, 2.712, 5.123], [6.514, 1.513, 10.46], [5.255, 3.833, 5.738], [7.767, 4.23, 13.845], [7.526, 0.664, 23.699], [2.051, 2.286, 19.498], [7.529, 4.163, 23.709], [2.275, 0.661, 23.699], [9.331, 6.576, 18.831], [3.57, 9.404, 23.33], [10.165, 3.319, 14.061], [7.675, 5.807, 19.614], [10.296, 2.411, 21.94], [7.008, 2.425, 17.993], [1.836, 1.902, 15.145], [2.725, 9.345, 17.482], [9.967, 7.663, 23.751], [7.574, 5.91, 21.747], [7.929, 2.508, 19.756], [6.35, 4.139, 20.149], [7.571, 9.413, 21.742], [10.512, 5.041, 18.515], [5.204, 8.0, 17.967], [6.241, 0.83, 20.069], [6.391, 7.376, 20.143], [7.575, 2.42, 21.745], [9.98, 1.04, 15.914], [10.747, 2.886, 16.064], [2.323, 5.907, 21.747], [3.573, 2.407, 23.333], [7.527, 7.664, 23.7], [2.461, 9.349, 19.562], [9.05, 1.034, 19.133], [8.822, 9.41, 23.325], [5.043, 9.406, 21.94], [0.909, 0.661, 22.225], [8.823, 2.409, 23.329], [0.984, 0.472, 20.105], [8.823, 5.91, 23.332], [3.571, 5.905, 23.334], [0.908, 7.66, 22.226], [4.716, 7.657, 23.757], [9.862, 9.599, 19.437], [4.721, 4.156, 23.759], [4.844, 2.616, 16.625], [6.157, 7.658, 22.229], [6.499, 5.544, 17.993], [5.045, 5.908, 21.946], [8.216, 2.147, 13.541], [2.274, 7.657, 23.702], [0.912, 4.161, 22.23], [3.718, 3.394, 19.114], [1.47, 0.098, 16.293], [9.967, 0.658, 23.75], [10.294, 9.411, 21.934], [3.662, 0.167, 15.48], [4.715, 0.652, 23.752], [2.325, 2.417, 21.746], [8.972, 4.18, 19.664], [1.323, 1.891, 17.659], [3.511, 0.732, 19.345], [6.052, 9.253, 19.369], [6.162, 4.16, 22.233], [0.816, 8.25, 19.996], [5.022, 1.95, 18.551], [10.503, 9.74, 17.641], [5.048, 2.41, 21.946], [2.321, 9.408, 21.743], [9.971, 4.158, 23.753], [6.157, 0.658, 22.227], [7.544, 2.117, 15.409], [4.584, 9.225, 16.527], [2.278, 4.16, 23.708], [6.243, 1.595, 13.124], [10.295, 5.91, 21.943], [0.494, 4.774, 11.93], [2.538, 4.077, 13.815], [8.976, 5.64, 12.893], [3.657, 5.981, 14.066], [6.852, 4.281, 16.139], [8.077, 0.404, 16.937], [0.284, 9.736, 12.137], [4.01, 2.254, 14.628], [3.847, 8.066, 19.993], [1.161, 9.452, 14.68], [9.308, 4.035, 17.003], [4.352, 6.04, 19.091], [3.869, 5.521, 16.859], [1.086, 3.486, 13.028], [5.633, 10.546, 17.691], [6.575, 8.54, 13.393], [7.918, 9.246, 18.742], [2.698, -0.143, 12.68], [1.023, 3.99, 19.946], [1.934, 7.826, 12.666], [1.269, 4.542, 16.754], [5.097, 4.383, 14.553], [1.62, 5.079, 10.539]]}, "run_times": ["melt and quench of 2 cells with the learned potential PET-MAD, 64 runs (167 atoms): 3,600 to 5,682 s each on 4 vCPUs (AMD EPYC).", "r²SCAN relaxation, 127 runs (167 atoms): 162 to 1,112 s each on 16 vCPUs (AMD EPYC, Intel Xeon).", "HSE06 single point, 4 runs (167 atoms): 688 to 862 s each on 16 vCPUs (AMD EPYC, Intel Xeon)."]}